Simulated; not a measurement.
{"formula": "PdSe", "space_group": "P4_2/mbc", "property": "relaxed structure and ground state", "method": {"name": "PBE+D3", "program": "dft", "in_general": "The crystal is relaxed with density functional theory in a plane-wave PAW code, using PBE+D3, with spin. That is PBE, a GGA functional, with the D3(BJ) correction for dispersion forces. DFT starts from a learned potential's guess (PET-MAD or PET-OMat) where that lies near the starting structure, and from the starting structure too where the guess goes far. A few collinear magnetic orders are tried wherever a moment survives, and the relaxation keeps the starting symmetry unless such an order lowers it. All this is at 0 K, for perfectly ordered crystals, without zero-point energy, spin–orbit coupling or a Hubbard U."}, "structure": {"cell": {"a": 11.636, "c": 7.003}, "sites": [["Pd", "8g", 0.113, 0.613, 0.25], ["Pd", "8h", 0.0459, 0.1288, 0], ["Pd", "8h", 0.2313, 0.3567, 0], ["Se", "8g", 0.4037, 0.9037, 0.25], ["Se", "16i", 0.1094, 0.8228, 0.2249]], "relaxed_in": "PBE+D3", "starting_structure": "a measured one from the Crystallography Open Database", "before_relaxation": {"space_group": "P4_2/mbc", "cell": {"a": 11.565, "c": 6.998}, "sites": [["Pd", "8g", 0.1126, 0.6126, 0.25], ["Pd", "8h", 0.0451, 0.1307, 0], ["Pd", "8h", 0.2318, 0.3578, 0], ["Se", "8g", 0.4033, 0.9033, 0.25], ["Se", "16i", 0.1101, 0.823, 0.2248]]}}, "values": {"volume_Å3_per_atom": 19.75, "density_g_per_cm3": 7.79, "formation_energy_eV_per_atom": -0.302, "band_gap_eV": 0.16, "least_direct_gap_eV": 0.33, "magnetic_order": "none"}, "measured": ["Measured at 153 K: a = 11.565 Å and c = 6.998 Å (Zeitschrift für Kristallographie - New Crystal Structures 216, 485, 2001; COD 8101145). The relaxed volume is 1.3% larger. In the measured cell, the relaxed fractional coordinates put every atom within 0.03 Å of its measured place."], "notes_on_the_results": {"notes": ["Relaxed PdSe: space group P4_2/mbc, 48 atoms in the primitive cell, 19.75 Å³ per atom, 7.79 g/cm³", "Neighbours: Pd1 has 4 Se (2 at 2.44 and 2 at 2.45 Å) [PdSe₄ square, angles 81 to 94°]. Pd2 has 4 Se (2 at 2.46 and 2 at 2.47 Å) and 1 Pd at 3.18 Å [PdSe₄ square, angles 80 to 103°]. Pd3 has 4 Se (2 at 2.41 and 2 at 2.46 Å) [PdSe₄ square, angles 79 to 94°]. Se1 has 4 Pd (2 at 2.41 and 2 at 2.44 Å). Se2 has 4 Pd (1 at 2.45, 2 at 2.46 and 1 at 2.47 Å).", "Formation energy: −0.302 eV per atom, from fcc Pd (space group Fm-3m) and trigonal Se (space group P3_121).", "Magnetism: no moments survive from a start with parallel spins.", "Band gap (PBE+D3): 0.16 eV, indirect, from Γ to a point near k = (0.42, 0, 0.5). The least direct gap is 0.33 eV, at a point near k = (0, 0, 0.4). Here k is in the reciprocal axes of the conventional cell."]}, "run_times": {"this_calculation": ["The learned potential PET-MAD, first guess at the structure, which DFT may not use (48 atoms): 14 s on 4 vCPUs (AMD EPYC).", "PBE+D3 single point, 3 runs (48 atoms): from 2.2 min (16 k-points, light settings) to 5.5 min (16 k-points, spin-polarised, light settings) on 4 vCPUs (Intel Xeon), summing to 12 min.", "PBE+D3 single point, 2 runs (48 atoms): 21 s (54 k-points) and 27 s (64 k-points) on 16 vCPUs (AMD EPYC).", "PBE+D3 relaxation (48 atoms, 24 k-points, 4 steps): 19 s on 16 vCPUs (AMD EPYC).", "PBE+D3 single point with band energies, 3 runs (48 atoms, 24 k-points): from 23 s (bands at 13 k-points) to 31 s (bands at 25 k-points) on 16 vCPUs (AMD EPYC), summing to 79 s.", "s-dftd3, D3 dispersion energies at several volumes (48 atoms): 2 s on 4 vCPUs (AMD EPYC).", "Together these used 87 vCPU-minutes."]}}